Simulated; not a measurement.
{"formula": "Y2GaAl2", "space_group": "C2/m", "property": "magnetic moments under pressure", "method": {"name": "r²SCAN, from cells of slightly less and more volume with the shape and atoms relaxed, at 0 K", "program": "dft", "known_error": "In our tests of r²SCAN on three strongly magnetic metals, the net moment's fall with pressure was within 12% of the measured one in two of them, but three times too small in YFe₂, and in 29 crystals whose d ln m/d ln V was 1 or more, another meta-GGA found no magnetic order in half, and typically differed by a factor of two in the rest."}, "caution": "The crystal's structure or ground state is in some doubt; see the notes after the results.", "values": {"log_moment_slope_with_log_volume": 0.36, "hydrostatic_bulk_modulus_GPa": 74.5}, "structure": {"cell": {"a": 10.758, "b": 4.388, "c": 10.592, "beta": 116.98}, "sites": [["Y", "4i", 0.005, 0, 0.3266], ["Y", "4i", 0.184, 0, 0.1026], ["Ga", "4i", 0.2819, 0, 0.6634], ["Al", "4i", 0.3564, 0, 0.4383], ["Al", "4i", 0.4772, 0, 0.1134]], "relaxed_in": "r²SCAN", "starting_structure": "a calculated one from the Alexandria database"}, "ground_state": {"method": "r²SCAN", "program": "dft", "energy_above_hull_meV_per_atom": 73, "magnetic_order": "ferromagnetic", "kind_of_order_is_decided_in_this_method": false}, "notes_on_the_results": {"notes": ["With 2% less and more volume (steps of 0.02 in ln V), and the shape and atoms relaxed, in the same magnetic order, the pressure changes by +1.55 and −1.43 GPa, which is a bulk modulus of 74.5 GPa. Each 1% of volume changes a by 0.34%, b by 0.29% and c by 0.38%, and the angles too.", "The integral of the spin density's size, which is 0.14 μB per atom, changes by −0.70% when squeezed and by +0.74% when stretched, so d ln m/d ln V is 0.36. The net moment changes by −0.002 and +0.003 μB per formula unit.", "The remaining notes are on the crystal's structure and ground state.", "The magnetic order is undecided, since the lowest states are too close to rank with confidence. DFT often gives a metal weak moments that the real one lacks, so this one's may not be real."]}, "run_times": {"this_property": ["r²SCAN relaxation in a fixed cell, 7 runs (10 atoms, 480 k-points, spin-polarised): from 44 s (4 steps) to 1.8 min (5 steps) on 16 vCPUs, summing to 9.8 min."]}}